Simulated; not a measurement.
{"material": "amorphous Zn₆₅Zr₂₈Ga₇ oxide", "nominal_atomic_percent": {"Ga": 3.02, "O": 56.8, "Zn": 28.08, "Zr": 12.1}, "how_its_cells_were_made": "The learned potential PET-MAD-S 1.6 cooled 6 melts of about 102 atoms (starting temperature 3300 to 3800 K) at 73 to 83 K/ps, with its pressure corrected to DFT's, to 45% of their starting temperature, and then to 300 K in a few ps. VASP, in r²SCAN+rVV10 without spin, then relaxed each glass's atoms and volume at 0 K. Springs kept the hot anions from pairing. So fast a quench leaves more disorder than a real glass has, and the composition may really crystallise or unmix.", "cell": "Number 6 of 6. One cell's values scatter about the glass's.", "atoms_in_the_cell": {"Ga": 2, "O": 58, "Zn": 29, "Zr": 13}, "structure": {"method": "A learned potential's quench, last relaxed in r²SCAN+rVV10 by our DFT code.", "cubic_cell_side_angstrom": 10.725, "positions_angstrom": {"Ga": [[4.08, 5.0, 6.13], [6.84, 3.87, 8.23]], "O": [[6.8, 5.06, 1.69], [0.12, 9.53, 1.51], [7.68, 1.71, 4.67], [4.01, 6.2, 2.64], [9.27, 8.89, 3.9], [9.71, 0.26, 10.04], [7.89, 5.01, 7.25], [1.4, 0.5, 8.59], [9.63, 4.06, 2.23], [9.59, 6.48, 5.54], [3.94, 6.41, 10.27], [0.21, 5.46, 7.87], [3.82, 9.08, 4.54], [8.87, 7.83, 9.67], [1.93, 3.61, 2.58], [6.31, 4.54, 9.91], [3.44, 8.71, 7.37], [6.69, 10.36, 7.29], [9.75, 10.54, 6.35], [5.93, 7.81, 6.76], [8.34, 4.36, 4.71], [6.45, 7.05, 9.29], [1.79, 1.0, 5.71], [8.45, 8.14, 6.94], [7.91, 10.6, 2.41], [3.97, 3.95, 0.77], [7.31, 10.26, 9.93], [2.94, 6.28, 5.22], [2.75, 1.05, 3.15], [5.11, 9.44, 9.42], [10.72, 2.63, 10.69], [5.28, 0.18, 1.72], [6.51, 7.89, 1.29], [10.24, 2.84, 7.79], [7.38, 2.11, 8.29], [3.58, 5.8, 7.76], [0.75, 8.12, 7.19], [1.01, 8.34, 9.79], [3.26, 3.45, 5.49], [3.28, 8.62, 1.75], [9.09, 6.8, 1.67], [5.8, 2.74, 2.96], [4.26, 0.68, 7.72], [5.1, 3.73, 7.55], [1.27, 6.79, 2.3], [4.96, 0.84, 5.16], [1.29, 5.21, 0.05], [9.15, 5.05, 10.16], [6.59, 9.69, 4.63], [2.57, 0.94, 0.34], [7.56, 2.19, 0.52], [5.7, 5.09, 5.22], [7.19, 6.86, 3.94], [0.21, 3.52, 5.14], [1.14, 8.69, 4.42], [2.48, 3.37, 8.96], [4.98, 2.22, 9.98], [10.64, 1.52, 3.3]], "Zn": [[4.45, 7.63, 8.77], [10.42, 7.94, 2.69], [0.34, 2.74, 1.86], [0.39, 1.09, 7.02], [8.91, 3.47, 0.47], [2.61, 5.21, 1.58], [2.35, 7.1, 6.87], [10.56, 5.61, 1.21], [3.05, 1.44, 9.16], [9.99, 9.1, 10.56], [1.89, 9.41, 8.32], [9.85, 10.56, 2.95], [4.66, 7.27, 1.08], [3.06, 2.37, 1.53], [2.26, 10.34, 4.49], [8.46, 5.49, 3.07], [8.29, 0.42, 0.65], [7.92, 0.14, 5.83], [5.7, 5.72, 3.29], [3.35, 10.51, 1.75], [4.25, 2.11, 6.44], [1.71, 8.13, 0.77], [0.77, 0.71, 10.49], [5.88, 9.55, 0.5], [9.14, 1.57, 8.79], [9.28, 2.74, 3.99], [7.43, 8.63, 3.07], [10.52, 7.17, 8.69], [6.61, 3.41, 4.68]], "Zr": [[10.13, 8.59, 5.75], [9.81, 4.62, 6.35], [7.35, 6.59, 5.92], [0.62, 4.04, 9.3], [2.76, 7.55, 3.7], [6.16, 0.68, 3.49], [7.26, 8.67, 8.5], [1.83, 2.54, 4.41], [7.62, 6.31, 0.06], [5.89, 0.74, 8.96], [4.95, 9.67, 6.17], [5.94, 3.27, 0.99], [4.13, 4.54, 9.39]]}}, "density": {"method": "The volume that VASP's r²SCAN+rVV10 gave after the learned potential's quench.", "known_error": "It was 4% from the measured density (root mean square) in 45 oxide glasses and dense films.", "g_per_cm3": 5.59}, "thermal_conductivity": {"method": "Calculated by the harmonic theory of Allen and Feldman, in r²SCAN+rVV10 without spin, by our plane-wave PAW DFT code. That relaxed the cell's atoms again at its volume, to 0.003 eV/Å, and found its force constants by perturbation theory, at 500 eV and Γ. They were interpolated to 4×4×4 wavevectors, with the long-ranged forces of the Born charges. A mode's diffusivity sums its couplings to the others by the heat flux, and we gave that sum's delta function a Gaussian's standard deviation of 0.97 meV, which is four spacings of the lower half of the modes. The modes have Bose–Einstein statistics, and the structure is frozen at every temperature. Anharmonicity, the long free paths of sound waves, any electrons' heat and a film's interfaces are left out.", "known_error": "It usually reads low, and it failed its check on films. For about 55 bulk oxide glasses at room temperature, it gave a median 0.8 of the measured value, and 0.65 to 1.1 for eight in ten. About a quarter of those were measured as diffusivities, which we multiplied by our own heat capacities. For 19 oxide and nitride films the median was 0.8 too, but that range was 0.5 to 1.6, and it predicted the changes between one laboratory's films no better than assuming none. In–Zn and In–Ga–Zn oxides read 0.45 to 0.75, and no oxide of Hf or Zr could be checked. Other temperatures are nearly unchecked, and the cold values can be much lower still, as Si₃N₄'s was at 100 K.", "at_300_k_w_per_m_k": 0.934, "along_x_y_and_z_at_300_k_w_per_m_k": [0.908, 0.968, 0.926], "by_temperature_w_per_m_k": {"100 K": 0.498, "150 K": 0.673, "200 K": 0.794, "250 K": 0.877, "300 K": 0.934, "400 K": 1.0, "500 K": 1.04, "600 K": 1.06}}, "dielectric_response": {"method": "Perturbation theory in r²SCAN+rVV10 by our DFT code, on a shifted 2×2×2 mesh, with the ions' part from the harmonic modes at Γ. One soft mode can dominate that part in a cell.", "known_error": "These weren't themselves checked against measurements. In 356 oxide cells both constants were a median 2% above those of a method in VASP, whose static constant erred by about 25% against measured oxides. That one was 1.6 to 1.8 times too high for five of nine films with much La or Zr, and only 0.4 to 0.6 of the four highest measured constants, those of Nb₂O₅, SrTa₂O₆, LaLuO₃ and a bismuth borate.", "electronic_dielectric_constant": 4.31, "static_dielectric_constant": 17.5, "mean_born_charges_e": {"Ga": 3.12, "O": -2.31, "Zn": 2.14, "Zr": 5.06}}, "run_times": ["r²SCAN+rVV10 relaxation, perturbation theory with a field and Allen–Feldman sums in our DFT code (102 atoms): 611 s on 16 vCPUs (AMD EPYC)."]}